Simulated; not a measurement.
{"formula": "K2B4O7", "space_group": "P-1", "property": "band gap", "method": {"name": "HSE06, without phonons or spin–orbit coupling, but for the values that name the coupling", "program": "dft"}, "notes": ["Coordinates of k are in the reciprocal axes of the conventional cell."], "structure": {"cell": {"a": 6.5, "b": 9.599, "c": 10.398, "alpha": 89.38, "beta": 77.34, "gamma": 78.8}, "sites": [["K", "2i", 0.1293, 0.1254, 0.0414], ["K", "2i", 0.1628, 0.5226, 0.1275], ["K", "2i", 0.2474, 1.0035, 0.4053], ["K", "2i", 0.2897, 0.6268, 0.5027], ["B", "2i", 0.0492, 0.1536, 0.7313], ["B", "2i", 0.1684, 0.3006, 0.5461], ["B", "2i", 0.3094, 0.9104, 0.7295], ["B", "2i", 0.3141, 0.3128, 0.7484], ["B", "2i", 0.3672, 0.8084, 0.1577], ["B", "2i", 0.3756, 0.5556, 0.8126], ["B", "2i", 0.3841, 0.2986, 0.3148], ["B", "2i", 0.4437, 0.7775, 0.9059], ["O", "2i", 0.0124, 0.2292, 0.6093], ["O", "2i", 0.1523, 0.8693, 0.1822], ["O", "2i", 0.1555, 0.231, 0.8044], ["O", "2i", 0.1755, 0.0111, 0.677], ["O", "2i", 0.1807, 0.321, 0.4135], ["O", "2i", 0.2689, 0.4454, 0.8312], ["O", "2i", 0.3006, 0.9021, 0.8619], ["O", "2i", 0.3006, 0.3515, 0.6104], ["O", "2i", 0.3286, 0.6552, 0.9138], ["O", "2i", 0.3516, 0.2554, 0.19], ["O", "2i", 0.4557, 0.8148, 0.6395], ["O", "2i", 0.4601, 0.763, 0.2611], ["O", "2i", 0.4729, 0.4326, 0.3006], ["O", "2i", 0.4886, 0.8026, 0.0326]], "relaxed_in": "r²SCAN", "starting_structure": "a measured one from the Crystallography Open Database"}, "values": {"band_gap_eV": 6.64, "gap_type": "indirect", "valence_top_at": "zone-boundary point k = (0.5, 0.5, 0)", "conduction_bottom_at": "Γ", "least_direct_gap_eV": 6.7, "least_direct_gap_at": "Γ", "band_gap_with_spin_orbit_eV": 6.64}, "ground_state": {"method": "r²SCAN", "program": "dft", "energy_above_hull_meV_per_atom": 0, "band_gap_eV": 5.51, "magnetic_order": "none"}, "notes_on_the_results": {"notes": ["Spin–orbit coupling doesn't change the gap in r²SCAN on this structure, and so is taken not to change HSE06's."], "on_the_method": {"known_error": "In our tests on 19 crystals other than halides to which it gave over 6 eV, HSE06 missed the measured gap, mostly an edge of absorption, by 0.65 eV on average, and was usually too narrow."}}, "run_times": {"this_property": ["HSE06 single point with band energies (52 atoms, 12 k-points, bands at 7 k-points): 37 s on 32 vCPUs (AMD EPYC).", "r²SCAN+SOC single point with band energies (52 atoms, 18 k-points, with a search for the band edges over many further k-points): 49 s on 16 vCPUs (AMD EPYC).", "Together these used 33 vCPU-minutes.", "Of these, the runs added for a study of the band edges with spin–orbit coupling (methods run: r²SCAN+SOC) used 13 vCPU-minutes.", "A calculation may also rest on runs that weren't added for it."]}}